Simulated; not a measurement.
{"formula": "BaSbF6", "space_group": "C2/m", "property": "surface energy and band edges", "of": {"face": "(0 0 1)", "terminations": ["Ba, with F at 1.31 Å beneath it as cut", "F, with 2 F at 0.27 Å beneath it as cut"]}, "method": {"name": "r²SCAN on a slab, with HSE06 for the band edges that are marked so", "program": "dft", "known_error": "We haven't tested such a face's values against measurement."}, "notes": ["The slab was started in the crystal's magnetic order, and no other was tried at the face.", "The cut breaks 8.1 Ba–F (2.60 Å) bonds per nm², for the two new faces together.", "The slab's two sides differ, so its energy and stress are their means, and any pair of numbers is in the order of the terminations.", "The slab's atoms weren't shaken in DFT, so any distortion that orders the orbitals at the face may have been missed. In our tests with a U on six faces whose ions have a choice of orbitals, shaking lowered two surface energies, by 12 and 23%.", "The slab is bare and stoichiometric. A learned potential (PET-OMat) chose its cut and starting positions, from which r²SCAN relaxed it, with its middle held. A reconstruction may have been missed.", "The values leave out spin–orbit coupling.", "The remaining notes are on the crystal's structure and ground state.", "r²SCAN can choose the wrong magnetic order, or give one to a crystal that really has none."], "caution": "Some of these results are doubtful; see the notes after them.", "structure": {"cell": {"a": 11.282, "b": 6.553, "c": 6.517, "beta": 125.19}, "sites": [["Ba", "2a", 0, 0, 0], ["Sb", "2d", 0, 0.5, 0.5], ["F", "4i", 0.2805, 0, 0.2466], ["F", "8j", 0.0171, 0.2802, 0.2975]], "relaxed_in": "r²SCAN", "starting_structure": "a calculated one from the Alexandria database", "slab": {"atoms": 32, "thickness_A": 21.3, "surface_cell": {"a": 6.52, "b": 6.52, "gamma": 119.7}}}, "values": {"mean_surface_energy_J_per_m2": 0.06, "ionisation_energy_eV": null, "electron_affinity_eV": null, "mean_tensile_surface_stress_averaged_over_directions_N_per_m": 0.2, "outer_atoms_move_out_from_slab_middle_A": [{"Ba": -0.55}, {"F": -0.42}]}, "ground_state": {"method": "r²SCAN", "program": "dft", "energy_above_hull_meV_per_atom": 193, "magnetic_order": "antiferromagnetic"}, "notes_on_the_results": {"notes": ["Once relaxed, the slab seems to have an electric field inside, which tilts its levels from one face to the other. So its levels are unreliable, and aren't given as values.", "Relaxing moves F atoms by up to 2.2 Å, so the values are of a face that has rearranged, and may no longer end as it was cut.", "The surface energy isn't converged with thickness, or else the two slabs' spins or orbitals are in different states: a thinner slab gives 0.14 J/m².", "The face is weakly bound and r²SCAN lacks long-range dispersion forces, so its surface energy may be too low.", "The surface stress isn't converged with thickness: a thinner slab gives 0.7 N/m.", "Another cut of this face, which the learned potential puts about as low or lower, wasn't calculated to the end or failed a check.", "The remaining notes are on the crystal's structure and ground state.", "Where a spin is spread over several atoms, as here, the gap in r²SCAN was typically about half of HSE06's in our tests.", "By the formula's charges, its Sb has a partly filled s shell, so in the real crystal those ions may split into two valences, and have no moments. In our tests the lowest forms of BaBiO₃, SrBiO₃ and BiO₂ had two Bi sites and no moments."]}, "run_times": {"this_property": ["The learned potential PET-OMat, first guess at the structure, which DFT may not use (16 atoms): 9 s on 4 vCPUs (AMD EPYC).", "The learned potential PET-OMat, screening and relaxations of candidate slabs, 2 runs (at most 96 atoms): 83 s (1 face) and 16 min (12 faces) on 16 vCPUs (AMD EPYC).", "r²SCAN single point, 10 runs: from 11 s (16 atoms, 100 k-points) to 9.8 min (32 atoms, 81 k-points, spin-polarised, cell with vacuum) on 16 vCPUs, summing to 20 min.", "r²SCAN single point, 2 runs (16 atoms, cell with vacuum): 14 s (9 k-points) and 48 s (25 k-points) on 4 vCPUs (Intel Xeon).", "r²SCAN relaxation in a fixed cell, 6 runs (spin-polarised, cell with vacuum): from 29 s (16 atoms, 16 k-points, 9 steps) to 11 min (64 atoms, 8 k-points, 16 steps) on 16 vCPUs, summing to 21 min.", "r²SCAN single point with band energies, 3 runs (spin-polarised): from 17 s (16 atoms, 63 k-points, bands at 1 k-point) to 4.7 min (64 atoms, 15 k-points, bands at 17 k-points, cell with vacuum) on 16 vCPUs (Intel Xeon), summing to 6.3 min.", "r²SCAN single point with band energies (16 atoms, 24 k-points, bands at 1 k-point, spin-polarised): 18 s on 4 vCPUs (Intel Xeon).", "HSE06 single point with band energies (16 atoms, 24 k-points, bands at 7 k-points, spin-polarised): 94 s on 16 vCPUs (Intel Xeon).", "HSE06 single point (16 atoms, 9 k-points, cell with vacuum): 35 s on 16 vCPUs (AMD EPYC).", "Together these used 18 vCPU-hours.", "These runs were for 2 cuts of its faces together."]}}